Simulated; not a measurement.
{"formula": "AgAlO2", "space_group": "R-3m", "property": "electric field gradients and quadrupole couplings", "method": {"name": "r²SCAN", "program": "dft", "known_error": "In our tests on 74 crystals, 83 quadrupole couplings of various elements lay typically 10% from the measured ones, and within 25% four times in five, though small ones can be far off."}, "notes": ["The gradients are for atoms at rest. Vzz is the tensor's principal value of largest size. A coupling is the size of eQVzz/h, for the isotope's tabulated quadrupole moment Q (Stone, IAEA, INDC(NDS)-0833, 2021).", "The remaining notes are on the crystal's structure and ground state.", "r²SCAN puts Cu's and Ag's filled d levels too high, so such a compound's gap is typically 0.8 to 1.5 eV too narrow, and can close."], "structure": {"cell": {"a": 2.88, "c": 18.39}, "sites": [["Ag", "3a", 0, 0, 0], ["Al", "3b", 0, 0, 0.5], ["O", "6c", 0, 0, 0.1148]], "relaxed_in": "r²SCAN", "starting_structure": "a calculated one from the Materials Cloud three-dimensional crystals database, as copied in the data set Massive Atomic Diversity"}, "values": {"sites": {"Ag": {"Vzz_1e21_V_per_m2": -17.0, "asymmetry": 0.0}, "Al": {"Vzz_1e21_V_per_m2": 1.1, "asymmetry": 0.0, "Vzz_axis": "along c", "isotope": "27Al", "quadrupole_coupling_size_MHz": 3.9, "highest_NQR_line_MHz": 1.17}, "O": {"Vzz_1e21_V_per_m2": 3.9, "asymmetry": 0.0, "isotope": "17O", "quadrupole_coupling_size_MHz": 2.41, "highest_NQR_line_MHz": 0.724}}}, "ground_state": {"method": "r²SCAN", "program": "dft", "energy_above_hull_meV_per_atom": 0, "magnetic_order": "none"}, "notes_on_the_results": {"notes": ["By Löwdin's projections, Al's p orbital along the axis of Vzz holds 0.44 electrons, and the two across it 0.42 each on average. These counts move charge from anions to cations, so they compare only between sites with like neighbours, and to about 0.03 electron. So small an imbalance says little about the gradient."]}, "run_times": {"this_property": ["r²SCAN single point with electric field gradients (4 atoms, 1,024 k-points): 4 s on 4 vCPUs (Intel Xeon).", "r²SCAN single point (4 atoms, 1,024 k-points): 4 s on 4 vCPUs (Intel Xeon).", "Together these used 32 vCPU-seconds."]}}